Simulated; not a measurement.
{"formula": "VFe4Co", "space_group": "P4/mmm", "property": "magnetocrystalline anisotropy and orbital moments", "method": {"name": "r²SCAN with spin–orbit coupling, in the projected form, by second variation, summed by tetrahedra", "program": "dft", "known_error": "On 20 ferromagnetic metals in our tests, given their measured structures and orders, it had the measured easy direction for 16 and the anisotropy constant within a factor of two for 10, but another order can reverse its sign. r²SCAN has no unique form for spins that can tilt. On 60 random magnets with small cells, in the DFT code but with smearing, older PAW data and coarser k-meshes, the spin–orbit part in its multicollinear form, which we trust less, differed from the projected form's by a median of 21%, and had the other sign for 6. In the projected form, second variation came within 10% of self-consistent runs for 56 of the 58 of those that had both."}, "notes": ["In the calculated order, spins are parallel out to 2.46 Å, and opposed in all of the Fe2–V pairs at 2.50 Å and in none of the Fe1–Fe1 pairs at 2.77 Å. An element's sites are numbered as they come in the structure. The real crystal's pattern can be another.", "The anisotropy is for 0 K, and includes the dipolar energy. We haven't tested the orbital moments against measurements.", "The remaining notes are on the crystal's structure and ground state.", "r²SCAN puts the magnetic metals Cr, Fe and Co too low in energy beside many of their compounds, so one that has been made can seem unstable, most of all where that element is among its competing phases.", "r²SCAN can give a metal moments that are too large, or that the real one lacks, and can choose the wrong order."], "values": {"anisotropy_constant_MJ_per_m3": -0.67, "anisotropy_energy_meV_per_magnetic_atom": -0.049, "easy_plane_at_right_angles_to": "c", "direction_is_clear_of_the_k_point_error": true, "field_that_turns_it_out_of_the_plane_T": 0.98, "spin_magnetisation_T": 1.72, "orbital_moments_μB": {"spins along c": {"V": -0.024, "Fe1": 0.053, "Fe2": 0.047, "Co": 0.067}, "spins along a": {"V": -0.028, "Fe1": 0.053, "Fe2": 0.048, "Co": 0.069}}}, "structure": {"cell": {"a": 2.882, "c": 8.56}, "sites": [["V", "1a", 0, 0, 0], ["Fe", "2g", 0, 0, 0.3382], ["Fe", "2h", 0.5, 0.5, 0.1693], ["Co", "1d", 0.5, 0.5, 0.5]], "relaxed_in": "r²SCAN", "starting_structure": "a calculated one from the Alexandria database"}, "ground_state": {"method": "r²SCAN", "program": "dft", "energy_above_hull_meV_per_atom": 20, "magnetic_order": "ferrimagnetic"}, "notes_on_the_results": {"notes": ["Spin–orbit coupling is added to the collinear state by second variation. In r²SCAN the spin moments within atomic spheres are V −1.41, Fe1 2.96, Fe2 2.49, Co 1.94 μB. The magnetic atoms are taken to be those of V, Fe1, Fe2 and Co.", "The spins lie in the plane at right angles to c. Along c they cost 0.049 meV per magnetic atom more, so K = −0.67 MJ/m³, to within about 0.03 from the k-points and how they are summed.", "In meV per magnetic atom, the energy along a less that along c is made of −0.0201 from spin–orbit coupling in second variation with smearing, +0.0021 from removing the smearing and −0.0314 from the dipolar fields between the atoms (without a sample's shape). Half the change in each element's spin–orbit energy is V −0.0033, Fe −0.0111, Co −0.0057. That splits what two elements cause together equally between them, and would add up to the first part if second order were exact.", "Orbital moments are means over a site's atoms, projected on orthogonalised (Löwdin) atomic orbitals, in second variation, and positive where parallel to the atom's spin.", "As a magnet it has no easy axis, and so no magnetic hardness.", "The dipolar part is summed over the spin density of the run without spin–orbit coupling. It leaves out each atom's field on itself, taking an atom to be all the points that lie nearest to it. With touching spheres as the atoms, it would be −0.0311 meV per magnetic atom, in place of −0.0314.", "In its projected form, r²SCAN sees the spin density only along the direction that is being tested, so a tilt of the spins away from that direction has no exchange field.", "The finest k-mesh has 3,888 points. The directions' energies are summed on it by tetrahedra, which have no smearing but converge more slowly with the k-mesh. The density, the spin and orbital moments and the elements' shares have a Gaussian smearing of 0.1 eV. The PAW data and the cutoff, of 561 eV, are the defaults of the DFT code."]}, "run_times": {"this_property": ["r²SCAN single point (6 atoms, 486 k-points, spin-polarised): 15 s on 4 vCPUs (Intel Xeon).", "NumPy and SciPy, dipolar sum over the spin density: 2 s on 4 vCPUs (Intel Xeon).", "r²SCAN single point with force-theorem magnetic anisotropy, continued from the converged state (6 atoms, 486 k-points, 3,888-point k-mesh for the non-self-consistent bands, spin-polarised): 2.0 min on 4 vCPUs (Intel Xeon).", "Together these used 9.3 vCPU-minutes."]}}